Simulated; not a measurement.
{"subject": "diamond with Sb on 0.781% of the C sites (1.4×10²¹ cm⁻³)", "series": ["Dopants on 0.781% of the C sites of diamond (1.4×10²¹ cm⁻³)", "Sb in diamond"], "host": {"name": "diamond", "space_group": "Fd-3m", "conventional_vectors_ang": {"a": [3.56, 0.0, 0.0], "b": [0.0, 3.56, 0.0], "c": [0.0, 0.0, 3.56]}, "about": "Its lattice was relaxed beforehand in our DFT code, with r²SCAN.", "conduction_edge_at": "0.73 of the way from Γ to X", "valence_edge_at": "Γ"}, "cell": {"about": "One neutral dopant in a periodic cell with the undoped lattice, so the dopants form an ordered array, all of them substitutional, with no pairs, clusters or compensating defects. It doesn't show whether so much can be dissolved, or how much of it would be active in a real sample. In particular, one neutral dopant can't form a negative DX centre by taking another's electron.", "formula": "C127Sb", "nearest_dopants_apart_ang": 10.1, "vectors_ang": [[0.0, 7.119, 7.119], [7.119, 0.0, 7.119], [7.119, 7.119, 0.0]]}, "structure": {"method": "r²SCAN in VASP 6.6.1 (our patched build), on a k-mesh of 3×3×3, through Γ, with our own optimiser. PBEsol first relaxed 6 starts with no symmetry in a cell of 64 atoms: the dopant on its site, with its neighbours moved out or in, with a bond broken in either of two ways, and shaken. r²SCAN then relaxed the lowest few there, each with the symmetry that it nearly had, and the best once more with no symmetry and a bond stretched. The lowest, and up to three others that might be lower at this concentration, were then relaxed in this cell. A form with less symmetry is taken only if it's lower by about 0.03 eV. In r²SCAN, a dopant whose valence differs from the replaced atom's began with a moment, and unless one is given lost it, or was lower without it. A hybrid's own relaxation, which wasn't run, might trap a carrier that this leaves free.", "site": "C site, beside 4 C", "point_group": "-43m", "keeps_the_site's_symmetry": true, "dopant's_move_ang": 0.0, "bonds_ang": ["C 1.872", "C 1.872", "C 1.872", "C 1.872"], "the_replaced_atom's_bonds_ang": ["C 1.541", "C 1.541", "C 1.541", "C 1.541"], "atoms_near_the_dopant_ang": ["Sb 0.000 0.000 0.000", "C -1.081 1.081 1.081", "C 1.081 -1.081 1.081", "C 1.081 1.081 -1.081", "C -1.081 -1.081 -1.081", "C 1.836 1.837 -0.021", "C -1.836 -1.836 -0.021", "C 1.836 -0.021 1.837", "C 0.021 -1.836 1.837", "C -1.836 -0.021 -1.836", "C 0.021 1.836 -1.836", "C -0.021 1.836 1.836", "C -1.836 0.022 1.837", "C -1.836 1.837 0.022", "C -0.021 -1.836 -1.836", "C 1.836 0.022 -1.836", "C 1.836 -1.836 0.022", "C -0.889 -0.889 2.687", "C 0.889 0.889 2.687", "C -0.889 2.687 -0.889", "C -2.687 0.889 -0.889", "C 0.889 2.687 0.889", "C -2.687 -0.889 0.889", "C 2.687 -0.889 -0.889", "C 0.889 -2.687 -0.889", "C 0.889 -0.889 -2.687", "C 2.687 0.889 0.889", "C -0.889 -2.687 0.889", "C -0.889 0.889 -2.687", "C 0.000 0.000 3.571", "C 0.000 3.571 0.000", "C -3.571 0.000 0.000", "C 3.571 0.000 0.000", "C 0.000 -3.571 0.000", "C 0.000 0.000 -3.571", "C -2.702 2.702 0.888", "C -2.702 0.888 2.702", "C -0.888 2.702 2.702", "C 2.702 -2.702 0.888", "C 2.702 0.888 -2.702", "C -0.888 -2.702 -2.702", "C 0.888 -2.702 2.702", "C 2.702 -0.888 2.702", "C 0.888 2.702 -2.702", "C -2.702 -0.888 -2.702", "C 2.702 2.702 -0.888", "C -2.702 -2.702 -0.888"]}, "lattice_strain": {"method": "r²SCAN in VASP 6.6.1 (our patched build): the doped cell's stress, less the undoped cell's and corrected for the plane waves' cutoff and the forces left on its atoms, over the host's stiffness. This is the strain that would free the cell, to first order, averaged over the dopant's orientations. It includes the free carriers' own effect. The bands below are at the undoped lattice, and the gap's further change is the undoped host's under this strain, in r²SCAN.", "known_error": "Against measured lattices, for 17 dopants in Si, Ge, diamond, GaAs, GaSb and two oxides, the median error in the strain over the dopants' density was 0.25 Å³, or 9%, with every sign right, which passed our check. In those oxides, Nb's in SrTiO₃ was 1% too large, and Sn's in In₂O₃ 37% too small. It has no layered host.", "mean_linear_strain_percent": 0.859, "linear_strain_over_the_dopants'_density_ang3": 6.2, "gap's_further_change_eV": -0.059}, "bands": {"method": "Each method is a self-consistent run in VASP 6.6.1 (our patched build) on the structure above, with a Gaussian smearing of 0.08 eV and no spin–orbit coupling. Our own script unfolds its orbitals by projecting them on the host's Bloch states. A doped cell's band edge is where most of the weight of the host's edge state has gone, so the dopant's own states may lie in the gap beyond it. Where the dopant splits degenerate states, an edge or valley is the mean of those that fold onto one k-point of the cell. Changes are from the same cell with no dopant, and an edge's own shift is against the mean potential at the cores of the host's atoms beyond the dopant's neighbours. A share on an atom is that of the weight within all the atoms' spheres. Carriers count as free where over half of their orbital (or 35%, if that gives a whole number of them) lies on the host's few states nearest the edge, or nearly all on its nearest dozen, and the edge itself holds some. Two filled orbitals that share one such state evenly count as one. The plane waves reach 430 eV, with the PAW files C_GW and Sb_GW. The undoped host's Fermi surface for that many carriers comes from fine k-meshes of its primitive cell, in the same method, at 0 K, and gives the rigid bands' values. The unfolded band's shift and slope at 2 pairs of k-points then give the values with the dopant, and those with the same carriers in a uniform background in its place. Those points lie away from the array's Bragg planes, on HSE06's surface for the nearest of 0.5, 1, 2 or 3 carriers in the cell. An ordered array also slows an orbital just by mixing in the host's states that it folds nearby, as a random alloy wouldn't. So the slope is divided by that which the same mixture of up to 14 of the nearest would have in the rigid bands. The Fermi level and the edges keep the array's repulsion between those states, except among nearly level ones, whose mean is taken. The optical mass is ne²/ε₀ωp², with ωp unscreened, so a measured plasma edge lies lower by about √ε∞. It has no enhancement by phonons. None of these functionals has the carriers' dynamical screening, which narrows a real doped crystal's gap, and only the hybrid has part of their exchange. The array folds host states near the conduction edge onto each other, and the dopant's self-consistent potential mixes them. The scattering potential is the root-mean-square matrix element between those that first become nearly level, about 0.00 eV from the edge and 0.88 Å⁻¹ apart, times the cell's volume. Where a second band is nearly level at the same wavevector, the mean includes the element with it too, which may be zero by symmetry. In the Born approximation the rate of scattering between them goes as its square. It isn't a mobility, and says nothing of scattering between other states. It's left out where the dopant mixes them strongly with further levels.", "known_error": "The masses missed our check against measured plasma energies: for 10 pairs of host and dopant, HSE06's median error was 32%, and the meta-GGAs' 19 to 34%. In HSE06, Mo in In₂O₃ got no mass, and counts as a miss. P in Ge was within 1%, Sn in In₂O₃ about 10% too light, C in GaAs 45% too heavy, and Nb in SrTiO₃ 65% too light. Two labs' masses for Al in ZnO themselves differ by a factor of 1.8. The rise of the absorption edge, or of the Fermi level over the valence edge, missed our check: for 10 donors in oxides and GaN, HSE06's was always above the measured one, by a median of 0.24 eV, or 82%, and the meta-GGAs' by 0.23 to 0.29 eV. It had the right order in 39 of the 41 pairs of one lab's samples that differ by over 0.05 eV. The gap's narrowing by carriers missed our check: for Si in β-Ga₂O₃ and Zn in GaAs, HSE06 gave only about 12% of that inferred from measurements, and the meta-GGAs about 5%. In our tests on F in ZnO and Al in Si, a cutoff of 620 eV with finer grids moved the meta-GGAs' change of gap, Fermi level and mass by at most 1%. For Al in 54 atoms of Si, a finer k-mesh moved HSE06's by 3%, 1% and under 1%. The array's shape matters. For 147 dopants in two shapes of cell, scaled to one concentration, r²SCAN's change of gap differed by a median of 0.012 eV (28% of it), and for one in ten by over 0.04 eV, or more than its own size. Between two shapes of cell, for 120 donors and acceptors in r²SCAN, the dopant's effect on the Fermi level differed by a median of 0.006 eV (2% of its depth), and for one in ten by over 0.04 eV (9%). Its effect on the mass differed by under 4% of the mass for nine in ten.", "HSE06, a screened hybrid": {"k_mesh": "2×2×2, through Γ", "spin": "It was run without spin.", "outcome": "Each dopant gives 1 free electron to the host's conduction band, or 1.4×10²¹ cm⁻³.", "undoped_gap_eV": 5.295, "gap_change_eV": -0.228, "conduction_edge": {"shift_eV": -0.158, "weight_kept_percent": 96, "on_the_dopant_percent": 8.3, "split_between": [{"shift_eV": -0.259, "weight_percent": 47}, {"shift_eV": -0.062, "weight_percent": 49}]}, "valence_edge": {"shift_eV": 0.07, "weight_kept_percent": 93, "on_the_dopant_percent": 4.7}, "free_electrons": {"with_the_dopant": {"fermi_level_above_the_conduction_edge_eV": 0.254, "fermi_level_above_the_valence_edge_eV": 5.321, "optical_mass_in_electron_masses": 0.421, "unscreened_plasma_energy_eV": 2.13}, "undoped_in_a_uniform_background": {"gap_change_eV": -0.038, "fermi_level_above_the_conduction_edge_eV": 0.287, "optical_mass_in_electron_masses": 0.398, "unscreened_plasma_energy_eV": 2.19}, "undoped_with_rigid_bands": {"fermi_level_above_the_conduction_edge_eV": 0.278, "optical_mass_in_electron_masses": 0.403, "unscreened_plasma_energy_eV": 2.18, "states_at_the_fermi_level_per_eV_cm3": 7.8e+21}}, "band_at_the_fermi_surface": {"slope_over_the_undoped_band's": 0.96, "at_each_pair_of_k_points": [0.95, 0.96], "with_only_the_seven_nearest_put_down_to_the_array": 0.95, "with_the_array's_own_slowing": 0.98, "weight_kept_percent": 60, "on_the_dopant_percent": 12.0, "mostly_in_its_shell": "d", "on_the_replaced_atom_when_undoped_percent": 0.8}, "scattering_potential_for_electrons_eV_ang3": 71.0, "notes": ["The mass with the dopant is rough, and may change much with the cell, since the band keeps only 60% of its weight at the sampled k-points."]}, "r²SCAN, a meta-GGA": {"k_mesh": "6×6×6, through Γ", "spin": "It was run without spin.", "outcome": "Each dopant gives 1 free electron to the host's conduction band, or 1.4×10²¹ cm⁻³.", "undoped_gap_eV": 4.33, "gap_change_eV": -0.182, "conduction_edge": {"shift_eV": -0.114, "weight_kept_percent": 96, "on_the_dopant_percent": 7.4, "split_between": [{"shift_eV": -0.182, "weight_percent": 50}, {"shift_eV": -0.041, "weight_percent": 46}]}, "valence_edge": {"shift_eV": 0.068, "weight_kept_percent": 93, "on_the_dopant_percent": 4.4}, "free_electrons": {"with_the_dopant": {"fermi_level_above_the_conduction_edge_eV": 0.26, "fermi_level_above_the_valence_edge_eV": 4.408, "optical_mass_in_electron_masses": 0.422, "unscreened_plasma_energy_eV": 2.13}, "undoped_in_a_uniform_background": {"gap_change_eV": -0.007, "fermi_level_above_the_conduction_edge_eV": 0.272, "optical_mass_in_electron_masses": 0.409, "unscreened_plasma_energy_eV": 2.16}, "undoped_with_rigid_bands": {"fermi_level_above_the_conduction_edge_eV": 0.271, "optical_mass_in_electron_masses": 0.409, "unscreened_plasma_energy_eV": 2.16, "states_at_the_fermi_level_per_eV_cm3": 7.9e+21}, "rigid_bands'_change_with_spin_orbit_coupling": {"fermi_level's_depth_eV": 0.0, "optical_mass_percent": 0}}, "band_at_the_fermi_surface": {"slope_over_the_undoped_band's": 0.97, "at_each_pair_of_k_points": [0.97, 0.97], "with_only_the_seven_nearest_put_down_to_the_array": 0.97, "with_the_array's_own_slowing": 0.97, "weight_kept_percent": 76, "on_the_dopant_percent": 8.5, "mostly_in_its_shell": "p", "on_the_replaced_atom_when_undoped_percent": 0.8}, "scattering_potential_for_electrons_eV_ang3": 51.0}, "TASK, a meta-GGA made for band gaps": {"k_mesh": "6×6×6, through Γ", "spin": "It was run without spin.", "outcome": "Each dopant gives 1 free electron to the host's conduction band, or 1.4×10²¹ cm⁻³.", "undoped_gap_eV": 4.302, "gap_change_eV": -0.178, "conduction_edge": {"shift_eV": -0.108, "weight_kept_percent": 96, "on_the_dopant_percent": 6.8, "split_between": [{"shift_eV": -0.168, "weight_percent": 52}, {"shift_eV": -0.037, "weight_percent": 44}]}, "valence_edge": {"shift_eV": 0.07, "weight_kept_percent": 94, "on_the_dopant_percent": 4.0}, "free_electrons": {"with_the_dopant": {"fermi_level_above_the_conduction_edge_eV": 0.281, "fermi_level_above_the_valence_edge_eV": 4.405, "optical_mass_in_electron_masses": 0.39, "unscreened_plasma_energy_eV": 2.21}, "undoped_in_a_uniform_background": {"gap_change_eV": -0.009, "fermi_level_above_the_conduction_edge_eV": 0.284, "optical_mass_in_electron_masses": 0.385, "unscreened_plasma_energy_eV": 2.23}, "undoped_with_rigid_bands": {"fermi_level_above_the_conduction_edge_eV": 0.281, "optical_mass_in_electron_masses": 0.385, "unscreened_plasma_energy_eV": 2.23, "states_at_the_fermi_level_per_eV_cm3": 7.6e+21}}, "band_at_the_fermi_surface": {"slope_over_the_undoped_band's": 0.99, "at_each_pair_of_k_points": [0.99, 0.98], "with_only_the_seven_nearest_put_down_to_the_array": 0.98, "with_the_array's_own_slowing": 0.96, "weight_kept_percent": 83, "on_the_dopant_percent": 6.0, "mostly_in_its_shell": "p", "on_the_replaced_atom_when_undoped_percent": 0.8}, "scattering_potential_for_electrons_eV_ang3": 47.0}, "LAK, a meta-GGA made for gaps and bonding": {"k_mesh": "6×6×6, through Γ", "spin": "It was run without spin.", "outcome": "Each dopant gives 1 free electron to the host's conduction band, or 1.4×10²¹ cm⁻³.", "undoped_gap_eV": 4.749, "gap_change_eV": -0.201, "conduction_edge": {"shift_eV": -0.119, "weight_kept_percent": 96, "on_the_dopant_percent": 7.7, "split_between": [{"shift_eV": -0.186, "weight_percent": 52}, {"shift_eV": -0.039, "weight_percent": 44}]}, "valence_edge": {"shift_eV": 0.083, "weight_kept_percent": 92, "on_the_dopant_percent": 4.9}, "free_electrons": {"with_the_dopant": {"fermi_level_above_the_conduction_edge_eV": 0.26, "fermi_level_above_the_valence_edge_eV": 4.808, "optical_mass_in_electron_masses": 0.419, "unscreened_plasma_energy_eV": 2.14}, "undoped_in_a_uniform_background": {"gap_change_eV": -0.007, "fermi_level_above_the_conduction_edge_eV": 0.264, "optical_mass_in_electron_masses": 0.412, "unscreened_plasma_energy_eV": 2.15}, "undoped_with_rigid_bands": {"fermi_level_above_the_conduction_edge_eV": 0.262, "optical_mass_in_electron_masses": 0.412, "unscreened_plasma_energy_eV": 2.15, "states_at_the_fermi_level_per_eV_cm3": 8e+21}}, "band_at_the_fermi_surface": {"slope_over_the_undoped_band's": 0.99, "at_each_pair_of_k_points": [0.99, 0.98], "with_only_the_seven_nearest_put_down_to_the_array": 0.98, "with_the_array's_own_slowing": 0.97, "weight_kept_percent": 82, "on_the_dopant_percent": 7.2, "mostly_in_its_shell": "p", "on_the_replaced_atom_when_undoped_percent": 0.8}, "scattering_potential_for_electrons_eV_ang3": 53.0}, "agreement": "The methods agree on the number of free carriers. At the undoped lattice the gap narrows in HSE06, r²SCAN, TASK and LAK. Against the rigid bands', the optical mass changes by no more than 8% in HSE06, r²SCAN, TASK and LAK."}, "run_times": ["PBEsol relaxation of a doped cell in VASP, 6 runs (64 atoms): 91 to 350 s each on 8 vCPUs (AMD EPYC, Intel Xeon).", "r²SCAN relaxation of a doped cell in VASP (64 atoms): 432 s on 8 vCPUs (AMD EPYC).", "r²SCAN relaxation of a doped cell in VASP (64 atoms): 922 s on 32 vCPUs (AMD EPYC).", "r²SCAN relaxation of a doped cell in VASP (128 atoms): 749 s on 16 vCPUs (AMD EPYC).", "r²SCAN bands of the doped cell in VASP (128 atoms): 617 s on 32 vCPUs (AMD EPYC).", "r²SCAN stress of the doped cell in VASP (128 atoms): 510 s on 32 vCPUs (AMD EPYC).", "r²SCAN stress of the undoped cell in VASP (128 atoms): 1,058 s on 32 vCPUs (Intel Xeon).", "r²SCAN bands of the undoped cell in VASP (128 atoms): 765 s on 32 vCPUs (AMD EPYC).", "r²SCAN bands of the undoped cell with carriers in a uniform background in VASP (128 atoms): 842 s on 32 vCPUs (Intel Xeon).", "TASK bands of the doped cell in VASP (128 atoms): 627 s on 32 vCPUs (Intel Xeon).", "TASK bands of the undoped cell in VASP (128 atoms): 752 s on 32 vCPUs (AMD EPYC).", "TASK bands of the undoped cell with carriers in a uniform background in VASP (128 atoms): 621 s on 32 vCPUs (Intel Xeon).", "LAK bands of the doped cell in VASP (128 atoms): 829 s on 32 vCPUs (AMD EPYC).", "LAK bands of the undoped cell in VASP (128 atoms): 535 s on 32 vCPUs (AMD EPYC).", "LAK bands of the undoped cell with carriers in a uniform background in VASP (128 atoms): 559 s on 32 vCPUs (AMD EPYC).", "HSE06 bands of the doped cell in VASP (128 atoms): 4,483 s on 32 vCPUs (Intel Xeon).", "HSE06 bands of the undoped cell in VASP (128 atoms): 3,435 s on 32 vCPUs (AMD EPYC).", "HSE06 bands of the undoped cell with carriers in a uniform background in VASP (128 atoms): 3,910 s on 32 vCPUs (AMD EPYC)."]}